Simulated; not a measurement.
{"formula": "CoSi3P3", "space_group": "P2_1", "property": "band gap", "method": {"name": "HSE06, without phonons or spin–orbit coupling, but for the values that name the coupling", "program": "dft", "known_error": "In our tests on eight compounds of Cr, Fe, Co or Ni without moments, HSE06's gap was always wider than the measured one, by 0.5 to 2.3 eV, about as much as it lay above plain r²SCAN's."}, "notes": ["If this gap lies between the filled and the empty d levels of Co, HSE06 may overstate it, since in pyrite it sets such levels over 1 eV farther apart than GW does (Zhang and Jiang, 2021, Front. Chem. 9, 747972).", "HSE06's band edges were sought on its k-mesh, at points where the ground state's bands lie at or near their edges, and where its own levels pointed to a narrower gap. So a place that symmetry doesn't fix is usually taken from those bands, and is only rough.", "Coordinates of k are in the reciprocal axes of the conventional cell."], "structure": {"cell": {"a": 5.903, "b": 5.712, "c": 12.747, "beta": 90.09}, "sites": [["Co", "2a", 0.0077, 0, 0.3784], ["Co", "2a", 0.4811, 0.0687, 0.8852], ["Si", "2a", 0.0633, 0.5362, 0.9276], ["Si", "2a", 0.0792, 0.3691, 0.4542], ["Si", "2a", 0.1734, 0.505, 0.1805], ["Si", "2a", 0.3613, 0.9502, 0.4272], ["Si", "2a", 0.3723, 0.9707, 0.7227], ["Si", "2a", 0.473, 0.9374, 0.1717], ["P", "2a", 0.0253, 0.1264, 0.6738], ["P", "2a", 0.124, 0.1422, 0.9264], ["P", "2a", 0.1315, 0.1106, 0.2196], ["P", "2a", 0.3463, 0.5777, 0.6797], ["P", "2a", 0.4134, 0.6971, 0.9507], ["P", "2a", 0.4391, 0.5527, 0.4277]], "relaxed_in": "r²SCAN", "starting_structure": "a calculated one from the Materials Project"}, "values": {"band_gap_eV": 1.89, "gap_type": "indirect", "valence_top_at": "near k = (0.42, 0, −0.08)", "conduction_bottom_at": "near k = (0.4, 0.47, −0.04)", "least_direct_gap_eV": 2.07, "least_direct_gap_at": "near k = (0.4, 0, 0.1)", "band_gap_with_spin_orbit_eV": 1.88}, "measured": ["Measured: band gap 1.46 eV (powder, diffuse reflectance).", "Measured: smallest direct gap 1.63 eV (powder, diffuse reflectance)."], "ground_state": {"method": "r²SCAN", "program": "dft", "energy_above_hull_meV_per_atom": 0, "band_gap_eV": 1.48, "magnetic_order": "none"}, "notes_on_the_results": {"notes": ["The gap with spin–orbit coupling is HSE06's, less the 0.01 eV that the coupling takes from the gap in r²SCAN on this structure."]}, "run_times": {"this_property": ["HSE06 single point with band energies (28 atoms, 50 k-points, bands at 9 k-points): 3.9 min on 32 vCPUs (AMD EPYC).", "r²SCAN+SOC single point with band energies (28 atoms, 24 k-points, with a search for the band edges): 56 min on 16 vCPUs (AMD EPYC).", "Together these used 17 vCPU-hours.", "Of these, the runs added for a study of the band edges with spin–orbit coupling used 15 vCPU-hours."]}}